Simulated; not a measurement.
{"formula": "SnMoO2", "space_group": "P2/c", "property": "electric field gradients and quadrupole couplings", "method": {"name": "r²SCAN+U (U = 2.7 eV on Mo)", "program": "our DFT code", "known_error": "In our tests on 74 crystals, none a known magnet or with a U, 83 quadrupole couplings lay typically 10% from the measured ones, but small ones can be far off, and in four salts with nearly degenerate d orbitals Fe's Mössbauer splittings were mostly 1.6 to 3 times too large."}, "notes": ["The gradients are for atoms at rest. Vzz is the tensor's principal value of largest size. A coupling is the size of eQVzz/h, for the isotope's tabulated quadrupole moment Q (Stone, IAEA, INDC(NDS)-0833, 2021).", "Spin–orbit coupling is left out, which can move the gradients at and beside Sn. In our tests it moved some heavy elements' by next to nothing, and Bi's in Bi₂Se₃ by over half.", "The gradients are those of the magnetic state, whose order, uneven filling of the orbitals or slight distortion can give a site a gradient or an asymmetry that the structure's symmetry forbids. Where it makes a site's atoms differ, the largest is given. An NQR line leaves out the hyperfine field of that order, which would split it.", "The remaining notes are on the crystal's structure and ground state.", "In r²SCAN+U, our DFT code puts Mo₂O₃, of which our lists have no measured sample, 0.2 eV per Mo below a mixture of Mo and MoO₂, with the metal at its fitted energy. VASP, whose U acts on other orbitals, puts it 0.1 eV above. So the energy of a reaction in which trivalent Mo changes its valence is unsure by a few tenths of an eV per Mo, which can bear on the energy above the hull.", "r²SCAN+U can choose the wrong magnetic order, or give one to a crystal that really has none."], "caution": "Some of these results are doubtful; see the notes after them.", "values": {"sites": {"Sn": {"Vzz_1e21_V_per_m2": 13.2, "asymmetry": 0.09}, "Mo": {"Vzz_1e21_V_per_m2": 3.87, "asymmetry": 0.22, "isotope": "95Mo", "quadrupole_coupling_size_MHz": 2.06, "highest_NQR_line_MHz": 0.611}, "O": {"Vzz_1e21_V_per_m2": 1.29, "asymmetry": 0.28, "Vzz_axis": "towards a neighbouring Sn", "isotope": "17O", "quadrupole_coupling_size_MHz": 0.802, "highest_NQR_line_MHz": 0.237}}}, "structure": {"cell": {"a": 6.979, "b": 3.209, "c": 5.638, "beta": 105.93}, "sites": [["Sn", "2e", 0, 0.2384, 0.25], ["Mo", "2f", 0.5, 0.7386, 0.25], ["O", "4g", 0.3418, 0.2381, 0.3656]], "relaxed_in": "r²SCAN+U (U = 2.7 eV on Mo)", "starting_structure": "a calculated one from the Alexandria database"}, "ground_state": {"method": "r²SCAN+U", "program": "our DFT code", "energy_above_hull_meV_per_atom": 75, "magnetic_order": "antiferromagnetic"}, "notes_on_the_results": {"notes": ["By Löwdin's projections, O's p orbital along the axis of Vzz holds 1.64 electrons, and the two across it 1.70 each on average. These counts move charge from anions to cations, so they compare only between sites with like neighbours, and to about 0.03 electron. In our tests an imbalance of under 0.2 electron followed the gradient poorly.", "At Sn and Mo, a coarser mesh of k-points may change the gradient by up to a quarter, or by 0.04 × 10²¹ V/m² where it is small.", "The remaining notes are on the crystal's structure and ground state.", "The crystal's relaxation began in space group C2/m with 4 atoms in the primitive cell, and didn't keep that symmetry.", "The electrons with a U may settle in several states, and this is the lowest that a search found in this cell.", "A U works against bonds between atoms of Mo or W, and favours moments in their place. In this crystal, atoms of Mo or W have moments, and their polyhedra share edges or faces. Not all such neighbours really bond. But if these do, their moments, their couplings and the gap may be false, and a form with shorter bonds may be more stable. An oxide may also seem much more stable than it is: of 36 with such moments, the U lowered the energy above the hull in 28, and by over 100 meV per atom in 11.", "The crystal comes out as a metal with its U, which suits insulators: a U favours moments, and an order of charges or orbitals that would open a gap can be missed."]}, "run_times": {"this_property": ["Our DFT code, r²SCAN+U single point with electric field gradients, 2 runs (16 atoms, spin-polarised): 35 s (384 k-points) and 56 s (800 k-points) on 16 vCPUs (AMD EPYC).", "Our DFT code, r²SCAN+U single point (16 atoms, 1,152 k-points, spin-polarised): 87 s on 16 vCPUs (AMD EPYC).", "Together these used 47 vCPU-minutes."]}}